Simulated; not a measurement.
{"formula": "CrPSe3S", "space_group": "C2/m", "property": "refractive index and optical absorption", "method": {"name": "r²SCAN+rVV10 by independent particles, moved to HSE06's gap, without excitons, local fields, phonons or spin–orbit coupling", "program": "dft", "known_error": "We have no test on magnets, and in our tests on 54 other crystals with direct gaps over 1.2 eV, it missed the refractive index measured below the gap by 3% on average."}, "notes": ["In a magnet one shift for all transitions is crude, and those within an ion's own shell, which colour many such crystals, are missing. Local fields would lower the index and the absorption most for light polarised perpendicular to its layers. In our tests on four layered semiconductors, that index less the one within the layers was 0.2 to 0.6 too high, so a large birefringence may be half the real one, and a small one many times too small or of the wrong sign.", "HSE06 can open a false gap in a magnetic chalcogenide, pnictide or intermetallic compound of V, Cr, Fe, Co or Ni that is really a metal, or make a real gap far too wide: in one of our tests three times the measured one.", "The onsets share the error of HSE06's gap. In our tests on 44 magnetic insulators of 3d metals, HSE06 missed the measured gap, mostly an edge of absorption, by 0.7 eV on average, and was usually too wide.", "The remaining notes are on the crystal's structure and ground state.", "Without a U, the gap in r²SCAN+rVV10 of a compound with moments on an open d shell can be several times too narrow.", "r²SCAN+rVV10 can choose the wrong magnetic order, or give one to a crystal that really has none."], "values": {"refractive_index_at_long_wavelengths": 2.91, "electronic_permittivity": 8.45, "refractive_index_at_589_nm": 3.66, "refractive_index_at_589_nm_by_polarisation": {"along c": 2.94, "perpendicular to the bc plane": 3.84, "along b": 4.12}, "birefringence_at_long_wavelengths": 0.451, "birefringence_at_589_nm": 1.18, "abbe_number": null, "onset_of_direct_absorption_at_1_per_μm_eV": 1.88, "onset_above_band_gap_eV": 0.44, "onset_of_direct_absorption_at_10_per_μm_eV": 2.3, "direct_absorption_at_589_nm_per_μm": 5.6, "efficiency_of_an_ideal_solar_cell_0.5_μm_thick_by_direct_absorption_percent": 20.4}, "structure": {"cell": {"a": 11.249, "b": 7.478, "c": 6.41, "beta": 92.38}, "sites": [["Cr", "4g", 0, 0.2486, 0], ["P", "4i", 0.2905, 0, 0.1606], ["Se", "4i", 0.3721, 0, 0.8448], ["Se", "8j", 0.1341, 0.2581, 0.696], ["S", "4i", 0.1052, 0, 0.1846]], "relaxed_in": "r²SCAN+rVV10", "starting_structure": "a calculated one from the Open Quantum Materials Database"}, "ground_state": {"method": "r²SCAN+rVV10", "program": "dft", "energy_above_hull_meV_per_atom": 12, "magnetic_order": "antiferromagnetic"}, "notes_on_the_results": {"notes": ["Every transition is moved up by 0.65 eV, which makes the least direct gap 1.44 eV, as in HSE06. That is also its band gap.", "The transition across r²SCAN+rVV10's least direct gap is forbidden or nearly so: its Kane energy 2|p|²/m is under 0.01 eV. The first transition at that point whose mean Kane energy is 1 eV or more lies 1.16 eV higher.", "Direct absorption that is under 1 per μm, but can still matter in a thick piece, begins at the least direct gap of 1.44 eV.", "Some polarisation reaches 1 per μm at 1.81 eV, and at 2.01 eV all of them do, a spread of 0.19 eV. The first polarisation lies at 31° from c and the last along b, 90° apart.", "Up to 8 eV, the mean ε₂, smoothed by 0.1 eV, has peaks of 7.4 at 2.5 eV and 9.4 at 4.3 eV.", "Light of 589 nm lies above the direct gap, so the index there is the real part of a complex one, which we haven't tested and which can change fast with the wavelength. The mean index doesn't rise from 656 nm to 486, where it is 3.38 and 3.13, so it has no Abbe number.", "Sunlight (AM1.5G) offers 31.2 mA/cm² above the band gap of 1.44 eV, of which a film 500 nm thick on a mirror, with no reflection at its front, absorbs 19.5. With only the radiative loss of a perfect absorber with that gap, a film's efficiency would be 20.4%."]}, "run_times": {"this_property": ["HSE06 single point with band energies (24 atoms, 18 k-points, bands at 6 k-points, spin-polarised): 60 s on 32 vCPUs (AMD EPYC).", "r²SCAN+rVV10 single point with independent-particle optics (24 atoms, 80 k-points, 40-point k-mesh for the optics, 267 bands, k·p interpolation between the k-points, spin-polarised): 97 s on 16 vCPUs (AMD EPYC).", "r²SCAN+rVV10 single point with independent-particle optics (24 atoms, 80 k-points, 1 k-point for the optics, 55 empty bands, spin-polarised): 49 s on 16 vCPUs (AMD EPYC).", "Together these used 71 vCPU-minutes."]}}